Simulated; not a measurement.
{"formula": "ZnFe2O4", "space_group": "Fd-3m", "property": "the electronic and static permittivities, Born charges and optical vibrations at Γ", "method": {"name": "the dielectric response, starting from the crystal as relaxed in revPBE", "program": "our DFT code", "run_in": "revPBE", "as_run": ["Our DFT code calculated the response to a field and the vibrations at Γ by perturbation theory in revPBE, for the relaxed crystal, in its magnetic order and averaged over that order's domains."], "by_quantity": ["birefringence: revPBE, of the electrons alone, at long wavelengths; in size", "refractive index: revPBE, of the electrons alone, at long wavelengths"], "in_general": "Perturbation theory gives the electronic permittivity and, except in most magnets, the Born charges. Where it can't take the ground state's functional, another stands in. Harmonic vibrations give the ions' part. Against measurements, r²SCAN's electronic permittivity was typically 5% off (HSE06's 2%), at worst 31% high or 66% low, and the top frequency 3%. Across 120 crystals, r²SCAN's static permittivity was typically 4% off below 20, and 21% above. Our DFT code gives the electrons' response and force constants. A repeat uses VASP. Our own scripts take slopes where runs give only forces or Berry phases, impose symmetry and sum rules, find the modes, and apply Gonze and Lee's formulas.", "caveats": ["In our tests r²SCAN's ε∞ was 7% above measurement in GaAs, but 29% in Cu₂O, whose band edge has d states."]}, "notes": ["Our DFT code calculated the response to a field and the vibrations at Γ by perturbation theory in revPBE, for the relaxed crystal, in its magnetic order and averaged over that order's domains."], "caution": "Some of these results are doubtful; see the notes after them.", "values": {"electronic_permittivity": 12.44, "static_permittivity": 39.8, "refractive_index": 3.527, "birefringence": 0, "lowest_optical_vibration_at_Γ_in_cm⁻¹": 81, "highest_vibration_at_Γ_without_the_longitudinal_shift_in_cm⁻¹": 582, "highest_vibration_at_Γ_with_the_longitudinal_shift_in_cm⁻¹": 582}, "structure": {"origin_choice": 2, "cell": {"a": 8.564}, "sites": [["Zn", "8a", 0.125, 0.125, 0.125], ["Fe", "16d", 0.5, 0.5, 0.5], ["O", "32e", 0.2609, 0.2609, 0.2609]], "relaxed_in": "revPBE", "starting_structure": "a measured one from the Crystallography Open Database"}, "notes_on_the_results": {"notes": ["Electronic permittivity ε∞, with the ions held: 12.44. Well below the gap and above the vibrations, the mean gives a refractive index of 3.527. In revPBE, whose gaps are usually too narrow, the least direct gap is only 0.50 eV, so the index and the figures that follow from it may be too large. In our tests r²SCAN's ε∞ was 7% above measurement in GaAs, but 29% in Cu₂O, whose band edge has d states.", "Born charges in e, as means over directions: Zn +2.68, Fe +4.31 (principal values +3.38, +3.38 and +6.17), O −2.83.", "Static permittivity, with the ions free and the cell held: 39.8. Of the 27.3 that the ions add to the mean, 24.4 comes from the vibration at 248 cm⁻¹ (kinetic energy 59% O, 27% Fe and 14% Zn). The lowest vibration that adds 0.1 or more is at 138 cm⁻¹ (47% Fe and 46% Zn), and adds 0.40. The polar vibrations' mean frequency, weighted by what each adds and taken over inverse squares, is 248 cm⁻¹.", "Optical vibrations at Γ, without the longitudinal shift, in cm⁻¹: 81 (×3), 138* (×3), 158 (×3), 165 (×2), 247 (×3), 248* (×3), 296 (×2), 298* (×3), 299 (×3), 352, 355 (×3), 428 (×2), 449* (×3), 483 (×3), 567, 582. Those marked * are infrared-active. The lowest one's kinetic energy is 99% Fe, and the highest one's 100% O. With the field that a long polar wave brings, the polar vibrations reach 484 cm⁻¹ at most, so the highest frequency is still the 582 of one that isn't polar."], "on_the_method": {"caveats": ["In revPBE, whose gaps are usually too narrow, the least direct gap is only 0.50 eV, so the index and the figures that follow from it may be too large."]}}, "run_times": {"this_calculation": ["Our DFT code, revPBE DFPT Γ-point phonons, permittivity and Born charges with their ground state (28 atoms, 108 k-points, 144-point k-mesh for the field's response in a reduced basis, spin-polarised): 14 min on 32 vCPUs (AMD EPYC)."]}}